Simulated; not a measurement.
{"material": "amorphous C₇₂H₂₈ at 1.732 g/cm³", "family": "covalent amorphous films", "design": {"base": "C", "second": "H", "second_percent": 28, "third": null, "third_percent": 0, "fourth": null, "fourth_percent": 0, "packing": 61}, "nominal_atomic_percent": {"C": 72.0, "H": 28.0}, "method": "One cell of this glass, which learned potentials quenched from the melt and DFT then relaxed. One cell's values scatter about the glass's. Springs hindered gas molecules from forming while it was hot, and where there is Si they also hinder any O from bonding to C or H. The density is an input. So fast a quench leaves far more dangling bonds than a real film has, and the composition may really crystallise or unmix. VASP then calculated the cells in r²SCAN+rVV10 at one k-point, without spin. A cell counts as relaxed if no force is over 0.15 eV/Å. A learned potential proposes how the ions follow a strain or a field, and directions in which it slides are pinned. That can leave one cell's modulus a fifth too high. The moduli are Voigt's averages, an upper bound. Neighbours are counted within 0.4 Å of the sum of their covalent radii but not across four-membered rings, and their means are over the atoms other than hydrogen. The mean bond length averages each kind of bond's median, and leaves out bonds to hydrogen. The formation energy is from the elements' crystals and molecules, whose runs had their own cutoff and k-meshes, with no correction. The electrons' responses are plain r²SCAN's. The spectrum is of independent electrons on a finer mesh, with the empty bands raised by HSE06's shift. The index is at 633 nm, from ε∞ in a finite field, with that spectrum's dispersion. A defect's absorption can pull a cell's index below √ε∞.", "check_against_measurements": {"summary": "Against measurements on deposited films, at their measured densities, this method's mean error, and its root-mean-square error in a change, were: Young's modulus 15% high and 31% (9 cases, and 4 with no value); index 31% high and 76% (10 cases, and 7 with no value); dielectric constant κ 4% low and 23% (13 cases, and 1 with no value). Over amorphous materials of all sorts, they were 1% high and 2% for 50 bond lengths, and 1% high and 13% for 53 coordination numbers. The index did no better than predicting no change. No formation energy or thermal conductivity was compared.", "properties": {"Young's modulus": {"bar": "missed, with an error in a change of 31%, against a bar of 22% and 143% for predicting no change", "least_change_taken_as_resolved": "37%"}, "dielectric constant κ": {"bar": "missed, with an error in a change of 23%, against a bar of 15% and 40% for predicting no change", "least_change_taken_as_resolved": "27%"}, "mean bond length": {"bar": "missed, with an error in a change of 2.7% among films, against a bar of 2% and 22% for predicting no change", "least_change_taken_as_resolved": "4%"}, "mean coordination number": {"bar": "missed, with an error in a change of 13% (15% among films), against a bar of 10% and 69% for predicting no change", "least_change_taken_as_resolved": "17%"}}, "failed": {"refractive index": "an error in a change of 76%, against a bar of 3.5% and 18% for predicting no change"}}, "atoms_in_the_cell": {"C": 88, "H": 34}, "density_g_per_cm3": 1.732, "youngs_modulus_gpa": 101.858, "mean_coordination": 3.114, "mean_bond_length_angstrom": 1.439, "formation_energy_ev_per_atom": 0.329, "pressure_gpa": 0.01, "bulk_modulus_gpa": 68.751, "shear_modulus_gpa": 40.643, "hse06_gap_between_levels_at_gamma_ev": 0.175, "failures": ["It gave no response to a field. Its gap in r²SCAN is under 0.25 eV, which is too narrow for a finite field."], "structure_from_the_learned_potential": {"cubic_cell_side_angstrom": 10.152, "positions_angstrom": {"C": [[5.681, 2.029, 7.789], [9.221, 0.144, 3.092], [2.233, 7.036, 5.533], [9.403, 6.818, 8.414], [3.787, 3.279, 8.653], [7.569, 3.649, 3.127], [2.299, 5.694, 5.988], [2.555, 1.859, 2.817], [3.482, 9.028, 3.669], [9.808, 9.448, 4.198], [7.556, 6.584, 5.195], [6.339, 7.856, 1.755], [2.427, 0.442, 10.053], [0.039, 7.444, 9.136], [8.798, 9.544, 2.039], [6.701, 8.209, 8.418], [6.815, 7.386, 6.184], [1.153, 2.627, 10.119], [5.72, 0.814, 5.749], [8.817, 8.058, 1.999], [7.507, 9.449, 5.238], [1.046, 7.398, 1.27], [0.638, 8.097, 10.14], [1.088, 7.62, 4.955], [1.9, 3.805, 0.213], [8.268, 6.242, 7.917], [7.952, 5.907, 2.207], [7.662, 2.139, 9.186], [5.119, 9.605, 5.751], [5.006, 9.37, 0.393], [7.21, 7.264, 7.476], [8.84, 2.912, 2.73], [3.496, 2.847, 4.875], [10.113, 4.66, 1.53], [7.68, 1.683, 4.344], [7.07, 4.917, 2.663], [1.238, 4.883, 0.896], [0.93, 8.931, 4.274], [3.949, 9.636, 4.795], [2.785, 0.45, 4.85], [4.822, 5.724, 8.89], [3.016, 1.79, 4.225], [7.024, 2.942, 4.156], [7.097, 8.317, 9.695], [1.008, 10.085, 7.53], [5.186, 7.58, 2.502], [5.701, 5.166, 3.014], [9.115, 4.006, 8.578], [5.45, 2.299, 0.081], [4.027, 2.745, 6.204], [10.048, 6.809, 4.999], [9.88, 7.113, 1.89], [3.142, 4.074, 9.712], [9.918, 2.683, 0.263], [4.615, 2.262, 1.136], [8.682, 8.809, 4.88], [1.071, 1.114, 8.148], [6.862, 2.171, 0.153], [4.106, 6.031, 7.603], [4.948, 6.305, 3.083], [7.081, 1.763, 7.889], [7.202, 0.772, 5.496], [1.817, 6.161, 0.909], [1.949, 0.484, 2.467], [7.813, 1.248, 6.834], [8.635, 1.488, 3.363], [4.028, 9.413, 1.379], [6.18, 8.658, 0.595], [2.986, 0.327, 1.285], [4.166, 8.571, 2.49], [6.266, 8.609, 5.441], [3.707, 5.34, 9.816], [9.382, 5.802, 1.993], [3.357, 5.166, 6.889], [3.621, 1.707, 1.745], [5.07, 1.888, 6.511], [8.943, 2.799, 9.27], [7.627, 7.295, 2.041], [1.194, 4.871, 5.666], [8.788, 7.388, 4.957], [4.915, 2.545, 8.877], [8.124, 4.838, 7.982], [2.126, 9.723, 3.712], [3.054, 6.354, 0.34], [3.378, 3.631, 7.246], [1.659, 1.394, 9.464], [9.566, 3.363, 1.477], [0.038, 5.413, 5.207]], "H": [[3.412, 3.831, 4.424], [0.591, 1.966, 7.678], [9.546, 3.31, 3.485], [0.936, 0.52, 2.092], [5.316, 6.614, 9.258], [1.215, 3.807, 5.848], [8.171, 10.043, 1.303], [7.978, 7.778, 9.996], [5.567, 4.939, 8.81], [0.633, 9.179, 10.135], [7.77, 5.585, 5.55], [8.874, 1.093, 6.962], [2.666, 9.749, 9.414], [0.474, 9.975, 6.598], [7.309, 2.285, 1.126], [3.109, 7.648, 5.665], [3.981, 7.086, 7.389], [7.165, 4.413, 7.712], [2.316, 3.353, 7.21], [10.061, 4.504, 8.767], [6.196, 3.261, 4.769], [4.889, 9.967, 9.651], [5.186, 4.282, 3.361], [1.659, 8.074, 1.864], [1.434, 9.18, 7.938], [6.015, 8.203, 4.455], [9.341, 4.764, 5.058], [2.263, 0.535, 5.803], [4.65, 9.436, 6.732], [1.931, 2.736, 2.63], [3.461, 7.354, 0.293], [5.81, 8.735, 8.1], [3.965, 6.198, 3.531], [6.984, 6.498, 4.287]]}}, "structure_relaxed_by_dft": {"cubic_cell_side_angstrom": 10.152, "positions_angstrom": {"C": [[5.688, 2.015, 7.745], [9.214, 0.16, 3.089], [2.263, 7.06, 5.544], [9.389, 6.75, 8.465], [3.836, 3.291, 8.666], [7.524, 3.655, 3.071], [2.303, 5.722, 6.034], [2.57, 1.881, 2.801], [3.488, 9.05, 3.676], [9.814, 9.488, 4.214], [7.561, 6.624, 5.187], [6.36, 7.882, 1.789], [2.429, 0.453, 10.005], [10.129, 7.406, 9.218], [8.816, 9.538, 2.038], [6.752, 8.202, 8.423], [6.811, 7.379, 6.209], [1.165, 2.636, 10.067], [5.648, 0.873, 5.657], [8.841, 8.053, 2.012], [7.49, 9.493, 5.262], [1.076, 7.393, 1.302], [0.593, 8.096, 0.041], [1.113, 7.655, 4.975], [1.943, 3.797, 0.216], [8.262, 6.175, 7.927], [7.974, 5.909, 2.202], [7.669, 2.001, 9.152], [5.078, 9.624, 5.822], [4.999, 9.332, 0.372], [7.232, 7.229, 7.488], [8.777, 2.921, 2.656], [3.444, 2.895, 4.891], [0.005, 4.646, 1.532], [7.615, 1.692, 4.269], [7.062, 4.951, 2.651], [1.267, 4.884, 0.882], [0.946, 8.963, 4.276], [3.948, 9.64, 4.831], [2.792, 0.473, 4.857], [4.868, 5.725, 8.913], [3.039, 1.813, 4.218], [6.965, 2.945, 4.093], [7.1, 8.257, 9.715], [0.901, 10.035, 7.548], [5.215, 7.632, 2.556], [5.691, 5.208, 3.022], [9.081, 3.916, 8.586], [5.461, 2.187, 0.052], [4.008, 2.807, 6.205], [10.069, 6.848, 5.027], [9.919, 7.09, 1.943], [3.192, 4.066, 9.748], [9.947, 2.644, 0.25], [4.639, 2.185, 1.112], [8.692, 8.853, 4.909], [1.083, 1.1, 8.076], [6.88, 1.998, 0.12], [4.122, 6.059, 7.648], [4.959, 6.359, 3.146], [7.071, 1.687, 7.843], [7.148, 0.804, 5.407], [1.85, 6.161, 0.916], [1.942, 0.504, 2.452], [7.797, 1.23, 6.747], [8.59, 1.501, 3.305], [4.024, 9.415, 1.36], [6.191, 8.639, 0.605], [2.98, 0.33, 1.257], [4.177, 8.609, 2.505], [6.264, 8.643, 5.514], [3.756, 5.334, 9.851], [9.417, 5.791, 2.029], [3.36, 5.199, 6.933], [3.621, 1.688, 1.729], [5.057, 1.957, 6.47], [8.955, 2.667, 9.244], [7.66, 7.311, 2.062], [1.195, 4.902, 5.717], [8.805, 7.441, 5.0], [4.938, 2.508, 8.863], [8.106, 4.757, 7.959], [2.136, 9.75, 3.698], [3.098, 6.355, 0.37], [3.379, 3.67, 7.276], [1.657, 1.399, 9.394], [9.581, 3.373, 1.448], [0.044, 5.456, 5.244]], "H": [[3.324, 3.883, 4.445], [0.718, 1.964, 7.524], [9.471, 3.285, 3.449], [0.927, 0.548, 2.079], [5.364, 6.611, 9.295], [1.211, 3.836, 5.911], [8.225, 10.023, 1.262], [7.938, 7.656, 10.024], [5.623, 4.948, 8.799], [0.498, 9.179, 0.07], [7.767, 5.606, 5.502], [8.88, 1.21, 6.786], [2.704, 9.768, 9.363], [0.426, 9.916, 6.584], [7.332, 2.073, 1.102], [3.155, 7.653, 5.661], [3.979, 7.124, 7.475], [7.174, 4.34, 7.587], [2.306, 3.406, 7.286], [10.007, 4.446, 8.812], [6.158, 3.286, 4.726], [4.867, 9.86, 9.585], [5.16, 4.315, 3.332], [1.706, 8.07, 1.884], [1.193, 9.123, 8.05], [6.013, 8.271, 4.511], [9.332, 4.815, 5.112], [2.252, 0.58, 5.801], [4.631, 9.478, 6.823], [1.944, 2.767, 2.628], [3.517, 7.352, 0.334], [5.907, 8.786, 8.073], [3.965, 6.251, 3.577], [7.01, 6.596, 4.261]]}}, "run_times": ["melt and quenches on learned NEPs in LAMMPS, and an anneal on PET-MAD-S 1.6, 6 runs (121 to 122 atoms): 5,834 to 12,672 s each on 4 vCPUs (AMD EPYC).", "r²SCAN+rVV10 relaxation in VASP, 6 runs (121 to 122 atoms): 311 to 1,664 s each on 16 vCPUs (AMD EPYC, Intel Xeon).", "r²SCAN response to a field in VASP (122 atoms): 3,336 s on 16 vCPUs (AMD EPYC).", "a step, with no result, 2 runs: 300 to 4,111 s each on 16 vCPUs (Intel Xeon).", "r²SCAN+rVV10 elastic constants in VASP, 6 runs (121 to 122 atoms): 596 to 1,223 s each on 16 vCPUs (AMD EPYC).", "HSE06 levels in VASP, 4 runs (121 to 122 atoms): 83 to 561 s each on 16 vCPUs (AMD EPYC, Intel Xeon).", "r²SCAN optical spectrum in VASP, 4 runs (121 to 122 atoms): 289 to 645 s each on 16 vCPUs (AMD EPYC, Intel Xeon).", "r²SCAN response to a field in VASP, with no result, 3 runs: 48 to 60 s each on 16 vCPUs (Intel Xeon)."]}